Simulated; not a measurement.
{"title": "COF₂ breaking the Si–N back bond (to *NH) of (*N)₂(*NH)SiF, on β-Si₃N₄(0001) with 6.0 F and 6.0 NH per nm²", "sort": "cleavage of a back bond", "process": "chemical etching, by neutral molecules or atoms in a vacuum, with no ions, light or solvent", "equation": "(*N)₂(*NH)SiF + COF₂(g) → (*N)₂SiF₂ + *NH(COF)", "notation": "A star marks an atom that is bound to the rest of the solid, a dot a dangling bond, and (g) one molecule or atom in the gas.", "surface": "β-Si₃N₄(0001) with 6.0 F and 6.0 NH per nm².", "molecules": ["COF₂, carbonyl fluoride"], "series": [{"series": "A molecule breaks one of a surface atom's bonds (the proton's relay: none; the surface: β-Si₃N₄(0001) with 6.0 F and 6.0 NH per nm²; the site: 1; the bond: to *NH (a back bond); the atom's end groups: F; the atom's bonds to the solid: 3)", "what_changes": "the etchant", "here": "COF₂"}, {"series": "A molecule breaks one of a surface atom's bonds (the etchant: COF₂; the proton's relay: none; the atom's end groups: F; the atom's bonds to the solid: 3; the kind of bond: one to the solid)", "what_changes": "the surface and its site", "here": "β-Si₃N₄(0001) with 6.0 F and 6.0 NH per nm²; site 1; (*N)₂(*NH)SiF; bond to *NH (a back bond)"}, {"series": "A molecule breaks one of a surface atom's bonds (the etchant: COF₂; the proton's relay: none; the surface: β-Si₃N₄(0001) with 6.0 F and 6.0 NH per nm²; the site: 1; the atom's end groups at first: F; the kind of bond: one to the solid; the earlier steps' gas: HF)", "what_changes": "the number of earlier steps on that atom", "here": "0, (*N)₂(*NH)SiF, bond to *NH (a back bond)"}], "method": {"slab": "The slab was cut from the bulk crystal, with five atomic planes. Its lowest layers are held at the bulk's places, and their cut bonds are capped with H. Its top was annealed with the learned potential PET-MAD-S 1.6, and r²SCAN+rVV10 then chose among several forms. For this record DFT relaxed all but the 60 held atoms of the slab's 141 (Si₄₅N₆₀H₂₇F₉), in a periodic cell of 13.16 by 13.16 Å at 120° (1.50 nm²) that is 25 Å high. The cell's sides and the held atoms' places were set beforehand, with our DFT code, another plane-wave PAW code.", "dft": "Plane-wave PAW DFT in VASP 6.6.1, with a cutoff of 500 eV, the Γ point alone, Gaussian smearing of 0.01 eV and a dipole correction. Each gas is one molecule in a box, at the same cutoff. The PAW datasets are VASP's C_GW_new, F_GW_new, H_GW, N_GW_new, O_GW_new and Si, whose projectors are applied in real space on slabs. Structures were converged on r²SCAN+rVV10's own forces, to 0.03 eV/Å unless a doubt says otherwise, by our optimiser, in which a learned potential only chooses the next point. Each energy is then a single point from a fresh start, with its total moment held at a whole number. Where a closed shell on a slab had orbitals that polarise easily, or a narrow gap, a start with opposed moments was tried too, and a triplet if that won, if the gap was narrow or, in r²SCAN+rVV10, if one atom had filled and empty levels close together. A molecule with a small gap was tried at other total moments. Other methods began from r²SCAN+rVV10's moments, and on a slab kept an open shell's total. The lowest state is given, and that search can miss a lower one. The values in HSE06-D3(BJ), rev-vdW-DF2 and RPBE are such single points on r²SCAN+rVV10's structures, and not those methods' own minima or saddles. RPBE has no dispersion term, so can put a state that dispersion binds, as it does a large adsorbed molecule, far too high. Short launches in RPBE start each run, seed its spins, and print the charges of r²SCAN+rVV10's orbitals, which they then hold still. Their energies and forces, of which VASP can warn, aren't used. HSE06's exact exchange is on VASP's coarser grid (PRECFOCK = Fast), which by an estimate puts about 1% of such cases off by 0.02 to 0.05 eV, or over 10% of a small value.", "search": "Paths were searched with the potential PET-MAD (PET-MAD-S 1.6, learned from r²SCAN without spin), with D3(BJ) added. From 1 choice of reacting atoms it relaxed 124 poses with the bonds half made, tried to climb from 17 of them to saddles, and drove the bonds from 10 other starts, and found 17 paths, repeats included. 5 of the lowest paths were then tried in DFT. The record gives one that runs downhill from the gas if there is one, and otherwise the lowest, preferring those without side reactions. Each saddle has a negative curvature in DFT, and was followed down on both sides. A lower path, or another reaction altogether, may exist. Any barrier between the gas and the path's start wasn't searched for in DFT. Beside those counts, a second search from 37 new starts, with another learned potential, offered DFT two further paths. The path that is given came from it. The lowest product was also sought by a second search, from new starts.", "clusters": "A value “on a cluster” is the slab's in HSE06-D3(BJ), plus the named method's less HSE06-D3(BJ)'s on CH13F4N5OSi4, which is cut from each structure around the reacting atoms, with H on its 11 cut bonds. A gas is its own cluster. Those runs are PySCF's, all-electron and scalar-relativistic (X2C), with density fitting and no counterpoise correction. The functionals are in x2c-TZVPPall with added diffuse functions, and the VV10 and rVV10 terms are evaluated on densities that were converged without them. Whatever the cluster leaves out, such as most of a molecule's binding by dispersion, stays the hybrid's. As a test of the cut, the change from r²SCAN+rVV10 to HSE06-D3(BJ) in the barrier differs by 0.02 eV between cluster and slab, or 1% of that value. In six steps of deposition, ωB97M-V's values on a cluster lay a mean 0.07 eV (6%) from its values on the whole slab in our DFT code, mostly binding more, and 0.19 eV (25%) for one adsorption.", "zero_point_terms": "They are harmonic, from the vibrations of 11 atoms at and around the reacting bonds, with all the others held. DFT's are from central differences of 0.03 Å, which soften the turning of an X–H, so that a free H₂'s or HF's reads up to about 200i cm⁻¹. "}, "known_errors": ["Where 17 saddles from the same search were set against experiments, mostly for small molecules on silicon and metals, r²SCAN+rVV10's energy from the gas was off by 0.38 eV on average (70% of their mean size), and too low in 16. Against seven measured activation energies of eliminations from silanes, halodisilanes and germanes in the gas, r²SCAN+rVV10 with zero-point terms was off by 0.18 eV on average (8%), and missed our mark on the changes between like reactions (0.28 eV off, or about 100% of their mean size). On those molecules ωB97M-V (7%) and CCSD(T) (5%) met our marks. The highest step of one atom's removal didn't predict the measured activation energies of eight whole etches of Si and SiO₂, and missed our mark. Three of those, all by halogens or their atoms, had a stage for which no path to a stable product was found, and the other five were off by 0.8 eV on average (about 80%). These checks, and any counts of repeated searches, are from calculations in our DFT code, another code. The quickest 26 of 28 steps that were searched afresh in both codes had the same sort of outcome, though in one a search found only a part of the path. Their r²SCAN+rVV10 barriers and other energies differed by a mean 0.018 eV (under 2%), and by at most 0.05 eV but for two reaction energies (0.13 and 0.28 eV), whose searches probably found different products. The other 2 weren't compared.", "In a random 44 steps with a whole barrier, a harder search from another seed moved that by a mean 0.04 eV (3%), and lowered no highest saddle by over 0.05 eV, but in two it found only a barrier 0.3 or 0.5 eV (5 or 48%) higher. Of eight with a partial or stray path, it lowered one by 1.05 eV (75% of those barriers' mean). Of 11 with no barrier, it gave a saddle in one. ", "Energies are electronic ones, extrapolated to no smearing, with no zero-point, thermal or entropy terms and no spin–orbit coupling. They hold for this slab and coverage, and the slab's size wasn't varied for this case."], "reacting_bonds": {"mechanism_searched": "The reacting Si atom gains F, and the N atom from which it parts gains COF.", "site_and_mechanism": "directly", "bonds_to_form": ["Si85–F144", "N99–C142"], "bonds_to_break": ["F144–C142", "Si85–N99"]}, "outcome": "One saddle was found on the path.", "values": [{"quantity": "barrier", "definition": "The energy of the saddle less that of the adsorbed complex. The path itself starts 0.13 eV above the latter, and no barrier between those two was calculated.", "eV": {"r²SCAN+rVV10": 2.52, "HSE06-D3(BJ)": 2.81, "rev-vdW-DF2": 2.48, "RPBE": 3.14, "ωB97M-V on a cluster": 2.77}, "agreement": "The slab's 3 methods with dispersion span 0.33 eV, or 13% of r²SCAN+rVV10's value.", "zero_point_term_to_add_eV": {"r²SCAN+rVV10": 0.01}}, {"quantity": "saddle's energy from the gas", "definition": "The energy of the saddle less that of the reactants apart. It's negative where the saddle lies below the gas's level.", "eV": {"r²SCAN+rVV10": 2.14, "HSE06-D3(BJ)": 2.51, "rev-vdW-DF2": 2.2, "RPBE": 3.29, "ωB97M-V on a cluster": 2.48}, "agreement": "The slab's 3 methods with dispersion agree on the sign, and span 0.37 eV, or 17% of r²SCAN+rVV10's value. RPBE, without dispersion, has the same sign as r²SCAN+rVV10.", "zero_point_term_to_add_eV": {"r²SCAN+rVV10": 0.04}}, {"quantity": "reverse barrier", "definition": "The energy of the saddle less that of the path's end.", "eV": {"r²SCAN+rVV10": 0.6, "HSE06-D3(BJ)": 0.76, "rev-vdW-DF2": 0.54, "RPBE": 0.36, "ωB97M-V on a cluster": 0.8}, "agreement": "The slab's 3 methods with dispersion span 0.22 eV, or 37% of r²SCAN+rVV10's value.", "zero_point_term_to_add_eV": {"r²SCAN+rVV10": -0.04}}, {"quantity": "largest rise", "definition": "Each method's own largest rise from one state to a later one, between the reactants and the products, among the states that it calculated. In r²SCAN+rVV10 it's from the adsorbed complex to the saddle.", "eV": {"r²SCAN+rVV10": 2.52, "HSE06-D3(BJ)": 2.81, "rev-vdW-DF2": 2.48, "RPBE": 3.29, "ωB97M-V on a cluster": 2.77}, "agreement": "The slab's 3 methods with dispersion span 0.33 eV, or 13% of r²SCAN+rVV10's value.", "zero_point_term_to_add_eV": {"r²SCAN+rVV10": 0.01}}, {"quantity": "adsorption energy", "definition": "The energy of the adsorbed complex less that of the reactants apart. It's negative where the gas binds, before it reacts. Only places near the reacting sites were searched.", "eV": {"r²SCAN+rVV10": -0.38, "HSE06-D3(BJ)": -0.3, "rev-vdW-DF2": -0.29, "RPBE": 0.15, "ωB97M-V on a cluster": -0.29}, "agreement": "The slab's 3 methods with dispersion agree on the sign, and span 0.09 eV, or 24% of r²SCAN+rVV10's value. RPBE, without dispersion, has the opposite sign to r²SCAN+rVV10.", "zero_point_term_to_add_eV": {"r²SCAN+rVV10": 0.02}}, {"quantity": "reaction energy", "definition": "The energy of the path's end less that of the reactants apart. It's negative where the step releases energy. The product is the minimum in which this path ends, and may not be the lowest.", "eV": {"r²SCAN+rVV10": 1.54, "HSE06-D3(BJ)": 1.74, "rev-vdW-DF2": 1.66, "RPBE": 2.93, "ωB97M-V on a cluster": 1.68}, "agreement": "The slab's 3 methods with dispersion agree on the sign, and span 0.20 eV, or 13% of r²SCAN+rVV10's value. RPBE, without dispersion, has the same sign as r²SCAN+rVV10.", "zero_point_term_to_add_eV": {"r²SCAN+rVV10": 0.08}}, {"quantity": "reaction energy to the lowest product found", "definition": "The same equation's energy, to the lowest product of a separate search over sites and conformers, which a learned potential proposed and DFT relaxed. No path to that product was calculated. This case's series take this value. Its route or site: directly. In it Si85 is bonded to F144, F133, N94 and N79; N99 is bonded to H132, C142 and Si72; C142 is bonded to O143, F145 and N99; F144 is bonded to Si85.", "eV": {"r²SCAN+rVV10": 0.61, "HSE06-D3(BJ)": 0.87, "rev-vdW-DF2": 0.79, "RPBE": 1.97}, "agreement": "The slab's 3 methods with dispersion agree on the sign, and span 0.26 eV, or 43% of r²SCAN+rVV10's value. RPBE, without dispersion, has the same sign as r²SCAN+rVV10."}], "rate_constants": {"about": "log₁₀ of rates in s⁻¹ over one saddle at one site, by harmonic transition-state theory. Each takes its method's energies, and r²SCAN+rVV10's quantum vibrations of the atoms that the zero-point terms cover, with those under 50 cm⁻¹ raised to that. The spread is that of the methods with dispersion. It isn't the whole error, since tunnelling, other paths, anharmonic motion and the other atoms' entropy are left out. None is given where a barrier is too low for the theory, or from a molecule that the method binds by under 3kT. They haven't been checked against measurements, and aren't rates of growth or etching.", "tables": [{"of": "From the gas over the saddle. It's for a free site and an ideal gas at 1 Torr, and holds while adsorbed molecules mostly desorb again. None is given where they would mostly fill the site.", "rates": [{"celsius": 25, "log10_per_second": {"r²SCAN+rVV10": -37.2, "HSE06-D3(BJ)": -43.5, "rev-vdW-DF2": -38.2, "RPBE": -56.7, "ωB97M-V on a cluster": -43.0}, "spread_in_decades": 6.3}, {"celsius": 250, "log10_per_second": {"r²SCAN+rVV10": -21.3, "HSE06-D3(BJ)": -24.9, "rev-vdW-DF2": -21.9, "RPBE": -32.5, "ωB97M-V on a cluster": -24.6}, "spread_in_decades": 3.6}, {"celsius": 600, "log10_per_second": {"r²SCAN+rVV10": -12.7, "HSE06-D3(BJ)": -14.9, "rev-vdW-DF2": -13.1, "RPBE": -19.4, "ωB97M-V on a cluster": -14.7}, "spread_in_decades": 2.2}]}, {"of": "From the adsorbed complex over the saddle. The molecule can desorb instead, so this doesn't rank gases by how readily they react.", "rates": [{"celsius": 25, "log10_per_second": {"r²SCAN+rVV10": -32.2, "HSE06-D3(BJ)": -37.1, "rev-vdW-DF2": -31.6, "RPBE": null, "ωB97M-V on a cluster": -36.5}, "spread_in_decades": 5.5}, {"celsius": 250, "log10_per_second": {"r²SCAN+rVV10": -14.0, "HSE06-D3(BJ)": -16.8, "rev-vdW-DF2": -13.7, "RPBE": null, "ωB97M-V on a cluster": -16.5}, "spread_in_decades": 3.1}, {"celsius": 600, "log10_per_second": {"r²SCAN+rVV10": -4.4, "HSE06-D3(BJ)": -6.1, "rev-vdW-DF2": -4.2, "RPBE": null, "ωB97M-V on a cluster": -5.9}, "spread_in_decades": 1.9}]}, {"of": "Backwards from the path's end over the saddle. ", "rates": [{"celsius": 25, "log10_per_second": {"r²SCAN+rVV10": 3.1, "HSE06-D3(BJ)": 0.4, "rev-vdW-DF2": 4.2, "RPBE": 7.1, "ωB97M-V on a cluster": -0.2}, "spread_in_decades": 4.4}, {"celsius": 250, "log10_per_second": {"r²SCAN+rVV10": 7.2, "HSE06-D3(BJ)": 5.7, "rev-vdW-DF2": 7.8, "RPBE": 9.5, "ωB97M-V on a cluster": 5.4}, "spread_in_decades": 2.4}, {"celsius": 600, "log10_per_second": {"r²SCAN+rVV10": 9.5, "HSE06-D3(BJ)": 8.5, "rev-vdW-DF2": 9.8, "RPBE": 10.8, "ωB97M-V on a cluster": 8.3}, "spread_in_decades": 1.5}]}]}, "notes": ["Where two minima follow each other on the path, the saddle between them wasn't located. They can differ in conformation or in bonding.", "Si85–N99 parted between intermediate 1 and the path's end, along a rough scan that rose by 0.02 eV at most and stayed below the highest saddle."], "states": {"about": "All of these are r²SCAN+rVV10's, unless a key names another method. An atom's number is its place in the cell, and a bonded neighbour is any atom within about 1.3 times the sum of the covalent radii, which at a saddle can be a mere contact. Energies count from the surface before the step, with any arriving gas far away. An imaginary wavenumber is from DFT's curvature along a direction that the optimiser's model gave, so its size is roughly a lower limit. Stiff vibrations are the harmonic ones above 1300 cm⁻¹, of the atoms around the reacting bonds alone. A slab's gap and edges are those of the whole thin slab at its k-points, surface states and underside included, so they aren't the material's own. Where a molecule has no bound empty level, its LUMO is a state of its box. The dipole is the whole cell's, and is positive where its positive end is on top. Bader's charges are from VASP's smooth valence density, in basins that critic2 found, and in tests lay up to 0.23 e from those of our DFT code (about 6% of Si's, and 10% of H's). ", "in_order": [{"state": "the surface before the step", "is": "a minimum", "lengths_Å": {"Si85–N99": 1.69}, "stiff_vibrations_per_cm": [3535], "bonded_neighbours_Å": {"Si85": "F133 1.60, N99 1.69, N94 1.71, N79 1.72", "N99": "H132 1.01, Si85 1.69, Si72 1.71"}, "bader_charges_e": {"Si85": 3.15, "N99": -2.01}, "gap_eV": {"r²SCAN+rVV10": 4.59, "HSE06-D3(BJ)": 4.98}, "band_edges_from_the_vacuum_eV": {"r²SCAN+rVV10": {"highest_filled": -6.26, "lowest_empty": -1.67}, "HSE06-D3(BJ)": {"highest_filled": -6.93, "lowest_empty": -1.95}}, "dipole_e_Å": -0.95, "angles_deg": {"Si85–N99–Si72": 128}}, {"state": "the arriving gas", "is": "a molecule of COF₂", "lengths_Å": {"F144–C142": 1.32}, "stiff_vibrations_per_cm": [1967], "bonded_neighbours_Å": {"C142": "O143 1.17, F144 1.32, F145 1.32", "F144": "C142 1.32"}, "bader_charges_e": {"C142": 2.46, "F144": -0.65}, "homo_lumo_gap_eV": {"r²SCAN+rVV10": 7.49, "HSE06-D3(BJ)": 9.05}}, {"state": "the adsorbed complex", "is": "a minimum off the path, the lowest that was found with the gas whole, which may lie at another site", "energy_eV": -0.38, "lengths_Å": {"F144–C142": 1.31, "C142–F139": 2.57, "O143–H126": 2.29}, "stiff_vibrations_per_cm": [1936, 3528], "bonded_neighbours_Å": {"H126": "N102 1.02", "F139": "Si91 1.60", "C142": "O143 1.18, F145 1.31, F144 1.31", "O143": "C142 1.18", "F144": "C142 1.31"}, "bader_charges_e": {"H126": 0.49, "F139": -0.86, "C142": 2.47, "O143": -1.18, "F144": -0.65, "sum over the atoms from the gas": 0.0}, "gap_eV": {"r²SCAN+rVV10": 4.31, "HSE06-D3(BJ)": 4.98}, "dipole_e_Å": -0.77}, {"state": "the path's start", "is": "a minimum", "energy_eV": -0.25, "lengths_Å": {"Si85–F144": 3.57, "N99–C142": 3.73, "F144–C142": 1.32, "Si85–N99": 1.69}}, {"state": "the saddle", "is": "a saddle", "energy_eV": 2.14, "lengths_Å": {"Si85–F144": 1.98, "N99–C142": 1.71, "F144–C142": 1.64, "Si85–N99": 1.86}, "angles_deg": {"C142–F144–Si85": 89, "N99–Si85–F144": 72, "F144–C142–N99": 85, "Si85–N99–C142": 91}, "imaginary_wavenumber_per_cm": 299, "stiff_vibrations_per_cm": [1874, 3375], "bonded_neighbours_Å": {"Si85": "F133 1.61, F144 1.98, N94 1.70, N79 1.76, N99 1.86", "N99": "H132 1.02, C142 1.71, Si72 1.85, Si85 1.86", "C142": "O143 1.18, F145 1.33, F144 1.64, N99 1.71", "F144": "C142 1.64, Si85 1.98"}, "bader_charges_e": {"Si85": 3.16, "N99": -1.67, "C142": 2.12, "F144": -0.67, "sum over the atoms from the gas": -0.42}, "gap_eV": {"r²SCAN+rVV10": 4.59, "HSE06-D3(BJ)": 4.97}, "dipole_e_Å": -1.29}, {"state": "intermediate 1", "is": "a minimum", "energy_eV": 1.67, "lengths_Å": {"Si85–F144": 1.66, "N99–C142": 1.44, "F144–C142": 2.17, "Si85–N99": 2.13}}, {"state": "the path's end", "is": "a minimum", "energy_eV": 1.54, "lengths_Å": {"Si85–F144": 1.62, "N99–C142": 1.36, "F144–C142": 2.3, "Si85–N99": 3.07}, "stiff_vibrations_per_cm": [1448, 1852, 3520], "bonded_neighbours_Å": {"Si85": "F144 1.62, F133 1.67, N94 1.77, N79 1.79, N100 1.99", "N99": "H132 1.01, C142 1.36, Si72 1.76", "C142": "O143 1.19, F145 1.35, N99 1.36", "F144": "Si85 1.62"}, "bader_charges_e": {"Si85": 3.17, "N99": -1.65, "C142": 2.23, "F144": -0.84, "sum over the atoms from the gas": -0.5}, "gap_eV": {"r²SCAN+rVV10": 4.61, "HSE06-D3(BJ)": 4.98}, "dipole_e_Å": -1.29, "other_bonds_since_the_reactants": "Si85–N100 formed"}]}, "structures": {"about": "Positions in Å of the reacting groups and the atoms that hold them, with the vacuum along +z. The minima and saddles are r²SCAN+rVV10's. The slab is periodic in its plane, so two bonded atoms may be printed a cell apart.", "the path's start": "Si72 -1.16 2.41 11.57; N79 1.99 1.40 11.53; Si85 1.55 2.22 12.98; N94 2.19 3.80 13.13; N99 -0.14 2.36 12.94; N100 4.61 2.50 12.94; H132 -0.59 2.68 13.79; F133 2.07 1.41 14.24; C142 -0.57 0.87 16.34; O143 0.00 -0.09 15.98; F144 -0.24 2.13 16.07; F145 -1.64 0.91 17.10", "the saddle": "Si72 -1.19 2.37 11.59; N79 1.94 1.40 11.58; Si85 1.71 2.22 13.13; N94 2.26 3.83 13.07; N99 -0.15 2.39 13.11; N100 4.71 2.57 12.92; H132 -0.32 3.34 13.44; F133 2.65 1.23 13.98; C142 -0.25 1.72 14.69; O143 -0.12 0.55 14.82; F144 1.12 2.56 14.99; F145 -1.07 2.53 15.35", "the path's end": "Si72 -1.22 2.39 11.59; N79 2.06 1.39 11.68; Si85 2.55 2.09 13.26; N94 2.34 3.84 12.99; N99 -0.49 2.49 13.18; N100 4.47 2.52 12.91; H132 -0.73 3.35 13.66; F133 3.26 0.75 13.94; C142 -0.28 1.50 14.10; O143 0.02 0.36 13.89; F144 1.81 2.25 14.70; F145 -0.50 1.96 15.34"}, "notes_on_the_results": {"doubts": ["The crystal's own narrow channels run straight through the slab, to its held back. Its lowest empty level lies at its back."]}, "run_times": ["search for the lowest product with the learned potential PET-MAD and D3(BJ) (145 atoms): 591 s on 16 vCPUs (AMD EPYC).", "search for the step's paths with the learned potential PET-MAD and D3(BJ) (145 atoms): 5,380 s on 16 vCPUs (AMD EPYC).", "starts for a second search with the learned potential PET-MAD and D3(BJ) (145 atoms): 501 s on 8 vCPUs (AMD EPYC).", "searches for saddles and their ends with a learned potential, and not DFT (145 atoms): 98 s on one shared H100.", "single points on a second search's paths with the learned potential PET-MAD and D3(BJ) (145 atoms): 120 s on 4 vCPUs (Intel Xeon).", "first guesses at the step's saddles with the learned potential PET-MAD and D3(BJ) (145 atoms): 453 s on 16 vCPUs (Intel Xeon).", "relaxations with a learned potential, and not DFT (145 atoms): 49 s on one shared H100.", "checks of the proposed structures with the learned potential PET-MAD and D3(BJ) (145 atoms): 19 s on 8 vCPUs (Intel Xeon).", "single points of a molecule or a capped cluster in HSE06-D3(BJ), ωB97M-V, r²SCAN+rVV10, in a triple-zeta basis, in PySCF, 4 runs (24 to 28 atoms): 178 to 324 s each on 16 vCPUs (AMD EPYC, Intel Xeon).", "single points of a molecule or a capped cluster in HSE06-D3(BJ), ωB97M-V, r²SCAN+rVV10, in a triple-zeta basis, in PySCF (4 atoms): 21 s on 8 vCPUs (AMD EPYC)."]}